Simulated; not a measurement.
{"series": "Splitting the dimer of M(OiPr), in the gas", "what_changes": "the central atom, M", "about": "These values are gathered from the members' own records, and the series may have further members that aren't given here. A pair of members is compared in the methods that have both. The methods disagree on it if two put it in opposite orders, each by more than any stated margin, and it's otherwise too close to tell if one is within that margin. Signs are counted likewise. A percentage is null where the mean size is within the margin. Agreement between methods doesn't show that they're right.", "quantities": [{"quantity": "the reaction's enthalpy at 298 K, in kJ/mol", "methods_and_checks": ["Single points, in Gaussian bases, on PBE0-D3(BJ) structures, with shared vibrational and spin–orbit terms. CCSD(T) is in a triple-zeta basis, with MP2's correction to quadruple zeta. A member may never have been made. The check that follows covers only the members that are marked as within it. On 20 measured enthalpies of splitting dimers (halides of Li, Na, K, Al, Ga, In, Sn and Fe, and Al2Me6), ωB97M-V is off by a mean of 5 kJ/mol (3.1%), and passes the marks that were set beforehand."], "members": [{"member": "Li(OiPr)", "note": "The dimer is bridged by 2 OiPr.", "ωB97M-V": 236.3, "PBE0-D3(BJ)": 242.9, "r²SCAN-D4": 236.7, "ωB97M(2)": 236.3, "CCSD(T)": 240.6}, {"member": "Cu(OiPr)", "note": "The dimer is bridged by 1 OiPr. ωB97M-V's reaction energy is 35 kJ/mol below CCSD(T)'s 256 (both electronic), so the main value is unsure.", "ωB97M-V": 217.3, "PBE0-D3(BJ)": 219.0, "r²SCAN-D4": 243.5, "ωB97M(2)": 245.6, "CCSD(T)": 252.6}, {"member": "Ga(OiPr)", "note": "The dimer is bridged by 2 OiPr.", "ωB97M-V": 123.3, "PBE0-D3(BJ)": 120.2, "r²SCAN-D4": 126.1, "ωB97M(2)": 123.8, "CCSD(T)": 126.8}, {"member": "In(OiPr)", "note": "The dimer is bridged by 2 OiPr.", "ωB97M-V": 157.9, "PBE0-D3(BJ)": 148.8, "r²SCAN-D4": 157.6, "ωB97M(2)": 158.1, "CCSD(T)": 159.5}], "agreement": {"margin": 4.0, "all methods": {"on_each_member's_sign": {"agree": 4, "disagree": 0}, "on_each_pair's_order": {"agree": 5, "disagree": 1}}, "PBE0-D3(BJ) against ωB97M-V": {"on_each_member's_sign": {"agree": 4, "disagree": 0}, "on_each_pair's_order": {"agree": 6, "disagree": 0}, "mean_difference": -0.975, "mean_absolute_difference_as_percent_of_the_mean_size": 2.8, "mean_absolute_difference_in_changes_between_members_as_percent_of_their_mean_size": 13.0}, "r²SCAN-D4 against ωB97M-V": {"on_each_member's_sign": {"agree": 4, "disagree": 0}, "on_each_pair's_order": {"agree": 5, "disagree": 1}, "mean_difference": 7.27, "mean_absolute_difference_as_percent_of_the_mean_size": 4.0, "mean_absolute_difference_in_changes_between_members_as_percent_of_their_mean_size": 20.6}, "ωB97M(2) against ωB97M-V": {"on_each_member's_sign": {"agree": 4, "disagree": 0}, "on_each_pair's_order": {"agree": 5, "disagree": 1}, "mean_difference": 7.25, "mean_absolute_difference_as_percent_of_the_mean_size": 3.9, "mean_absolute_difference_in_changes_between_members_as_percent_of_their_mean_size": 21.4}, "CCSD(T) against ωB97M-V": {"on_each_member's_sign": {"agree": 4, "disagree": 0}, "on_each_pair's_order": {"agree": 5, "disagree": 1}, "mean_difference": 11.2, "mean_absolute_difference_as_percent_of_the_mean_size": 6.1, "mean_absolute_difference_in_changes_between_members_as_percent_of_their_mean_size": 25.6}}}]}